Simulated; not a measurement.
{"formula": "Sc3Mg3Co", "space_group": "Fd-3m", "property": "Bader charges", "method": {"name": "r²SCAN, with Bader's analysis of the density", "program": "our DFT code", "known_error": "In our tests on over 100 crystals, our DFT code's and VASP's mean charges of an element differed by 0.01 e in the median, and by about 0.3 e at most, in perchlorates, where our DFT code's match a calculation with all the electrons."}, "notes": ["Sites are numbered by element in the order of the structure's list, and are given only where an element's atoms differ by 0.05 e or more.", "A Bader charge is not an oxidation state: in a salt it's usually smaller, and in an alloy it also counts how the atoms share the space.", "Our own script averages the atoms' charges, and gives any maximum of the density on a bond between two like atoms of a non-metal or metalloid to those atoms.", "Electrons between the atoms, as in an electride, count as an atom's unless the density has a maximum there.", "The remaining notes are on the crystal's structure and ground state.", "r²SCAN puts the magnetic metals Cr, Fe and Co too low in energy beside many of their compounds, so one that has been made can seem unstable, most of all where that element is among its competing phases."], "caution": "The crystal's structure or ground state is in some doubt; see the notes after the results.", "structure": {"origin_choice": 2, "cell": {"a": 13.442}, "sites": [["Sc", "48f", 0.4337, 0.125, 0.125], ["Mg", "16c", 0, 0, 0], ["Mg", "32e", 0.2101, 0.2101, 0.2101], ["Co", "16d", 0.5, 0.5, 0.5]], "relaxed_in": "r²SCAN", "starting_structure": "a calculated one from the Alexandria database"}, "values": {"mean_charges_e": {"Sc": 1.29, "Mg": -0.32, "Co": -2.93}, "charges_of_unlike_sites_e": {"Mg1": -1.62, "Mg2": 0.33}, "mean_basin_volumes_Å3": {"Sc": 14.9, "Mg": 23.8, "Co": 35.8}}, "ground_state": {"method": "r²SCAN", "program": "our DFT code", "energy_above_hull_meV_per_atom": 114, "magnetic_order": "ferrimagnetic", "kind_of_order_is_decided_in_this_method": false}, "notes_on_the_results": {"notes": ["The remaining notes are on the crystal's structure and ground state.", "The magnetic order is undecided, since the lowest states are too close to rank with confidence. DFT often gives a metal weak moments that the real one lacks, so this one's may not be real."]}, "run_times": {"this_property": ["Our DFT code, r²SCAN single point with Bader charges (28 atoms, 6×6×6 k-mesh, spin-polarised): 2.7 min on 16 vCPUs (Intel Xeon)."]}}